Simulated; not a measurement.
{"material": "amorphous SiO₂/largely crystalline HfO₂ with an oxide layer of 75% Ti and 25% Ho", "family": "dipole layers between amorphous silica and largely crystalline hafnia", "design": {"dopant": "Ho", "codopant": "Ti", "share": 75}, "added_cations_1e14_per_cm2": {"Ho": 1.81, "Ti": 5.44}, "method": "Learned potentials made this structure. NEP89 quenched the two films, and PET-MAD relaxed them, and then, with every mass set to 25 u, melted the middle of the stack at 5000 K, held it at 3200 K for 4.5 ps, cooled it to 1400 K in 9 ps and then to 100 K, and relaxed it. r²SCAN in our DFT code at 500 eV (PAW, Γ point, dipole correction) then relaxed it for up to 12 steps, towards 0.12 eV/Å. Atoms tagged 0 stayed where the potentials put them, and those tagged 2 moved as one body. The undoped stacks' and crystalline oxides' values were calculated beforehand in our DFT code, with the same PAW files. A threshold shift is the vacuum step of a blank, which is the same stack with a layer of HfO₂, less this stack's. The learned potential is poor for open 4f shells, so it melted Y in place of Ho, and only the DFT relaxation tells the two apart. There Ho is trivalent, with its 4f electrons held in the core, so their levels are left out of the gap.", "check_against_measurements": "This method missed its check: for six elements, differences between mean shifts were 0.32 V off, where 0.25 was allowed and predicting no change gives 0.44. That supports a large change's direction, and not its size. The other quantities are unchecked. No measured shift was compared for Ho. Measured with Ti alone, in other stacks: about +0.25 V for 1 nm of its oxide (Maeng et al., Applied Physics Letters 96, 082905, 2010).", "limits": "There is no silicon channel, gate metal or fixed charge, and the layer was put at the interface by hand. The potentials have no explicit long-range electrostatics. PET-MAD's energies favour large dipoles more than r²SCAN's do, so it probably exaggerates differences between layers. The slab's free faces can set its gap. The melt's height is fixed by an assumed volume for each oxide, which the added thickness mostly repeats.", "note": "This is one small glass. Its step scatters from glass to glass by 0.6 to 1.2 V, depending on the layer, so only the mean of many is a prediction. A state's shares are as our DFT code divides it among the atoms, and another division would give other shares.", "caution": "Some of these results are doubtful; see the notes after them.", "zero_of_the_shifts": "The blank only adds HfO₂ to HfO₂, which should shift nothing, yet its vacuum step lies 0.26 ± 0.05 V from that of the stack with no layer, for an unknown cause. So the zero of these shifts is unsure by about that much, and those from the blank were mostly more negative than the measured ones. This layer's mean shift is negative from the blank and positive from the stack with no layer, so the calculation doesn't show which way it moves a threshold.", "threshold_shift_of_all_cells_V": {"mean": -0.212, "standard_error": 0.063, "cells": 127, "mean_from_the_stack_with_no_layer": 0.057}, "r2SCAN": {"vacuum_step_hafnia_less_silica_eV": -0.859, "slab_gap_eV": 3.167, "highest_filled_state_shares": {"O": 0.94, "Si": 0.0, "Hf": 0.02, "Ho": 0.01, "Ti": 0.02}, "lowest_empty_state_shares": {"O": 0.22, "Si": 0.0, "Hf": 0.04, "Ho": 0.0, "Ti": 0.74}, "threshold_shift_V": -0.767, "largest_force_left_eV_per_angstrom": 0.12, "dopants": {"Ho": {"effective_coordination_number": 5.8, "oxygen_bond_angstrom": 2.303, "share_of_its_oxygens_on_Si": 0.33, "share_of_its_oxygens_on_Hf": 0.22}, "Ti": {"effective_coordination_number": 4.16, "oxygen_bond_angstrom": 1.851, "share_of_its_oxygens_on_Si": 0.22, "share_of_its_oxygens_on_Hf": 0.52}}, "Si_O_Si_bridges": 42, "oxygens_on_one_Si": 12, "O_O_bonds": 0}, "structure_from_the_learned_potentials": {"cell_angstrom": [10.5, 10.5, 29.0], "elements": "O Si O O O O O O O O O O O Si Si Si O O Si Si O O O O Si Si O Si Si O Si O Si O O O O Si O Si Si O O O Si O O O O O Si O O O O O O O Si O Si O Si O O Si Si Si Si O O O O Hf O O O Hf O O O Hf O O Hf O O Hf Hf O O Hf O O O O Hf O O O O Hf Hf O Hf O Hf Hf O Hf O O O Hf O O Hf O O Hf O O O Hf Hf O Hf O O O O Hf Hf O O Hf O O O O O Hf O O Ho O O O O O Ti Ti O Ti Ti O Ti O O O O Ho O Ti O O O", "tags": "10011000111011110011001000001110011011000111110101101001111000011100110012112122211122112221111112212122222121121222112122112111221221122111222111111111111111111111111", "positions_angstrom": [[9.932, 7.404, 12.336], [8.002, 7.991, 6.041], [7.133, 3.147, 7.412], [7.956, 6.562, 9.481], [2.184, 3.662, 11.562], [8.863, 3.274, 5.505], [6.727, 7.056, 5.655], [1.797, 2.548, 8.491], [1.169, 6.337, 10.667], [9.653, 1.693, 14.851], [2.907, 8.029, 9.678], [3.029, 1.208, 6.577], [0.275, 9.792, 12.116], [2.832, 0.983, 16.281], [0.59, 3.484, 11.72], [0.502, 2.373, 15.406], [7.755, 9.486, 5.38], [6.931, 1.698, 5.156], [3.656, 4.239, 11.514], [3.907, 10.001, 12.149], [6.109, 5.636, 7.788], [7.339, 0.576, 7.516], [10.44, 3.374, 10.234], [2.779, 5.827, 8.393], [5.842, 5.8, 6.2], [6.678, 1.872, 8.283], [9.803, 2.257, 7.96], [6.895, 0.259, 5.957], [4.332, 8.757, 9.422], [1.754, 6.634, 13.336], [0.623, 6.289, 12.226], [10.271, 7.116, 8.173], [10.006, 3.238, 6.642], [2.611, 0.501, 11.894], [6.814, 3.346, 12.246], [5.298, 10.439, 5.959], [6.265, 4.961, 10.254], [6.22, 3.417, 10.741], [10.113, 4.796, 7.088], [2.876, 5.554, 6.793], [8.895, 7.682, 8.831], [6.944, 2.283, 9.823], [8.153, 9.428, 12.366], [5.221, 0.128, 12.919], [9.48, 8.826, 11.674], [0.454, 1.993, 12.376], [8.03, 8.326, 7.626], [3.657, 5.709, 10.821], [1.516, 6.285, 6.208], [4.61, 3.136, 10.808], [1.02, 0.657, 11.606], [4.183, 9.732, 8.125], [4.058, 0.1, 15.637], [0.881, 2.665, 5.993], [4.234, 6.1, 6.07], [9.309, 8.69, 10.055], [3.316, 8.731, 12.944], [4.595, 9.682, 10.704], [2.569, 6.466, 9.865], [3.01, 3.944, 6.6], [10.464, 6.344, 6.749], [6.355, 4.455, 5.385], [4.367, 0.51, 7.163], [10.486, 4.791, 12.435], [0.598, 0.851, 10.033], [6.395, 6.218, 9.251], [2.219, 2.569, 6.912], [7.271, 3.165, 5.8], [0.374, 2.225, 9.184], [5.48, 7.572, 9.389], [9.401, 7.14, 5.743], [5.075, 1.674, 8.065], [7.375, 9.782, 19.836], [9.144, 10.05, 23.417], [5.809, 9.869, 17.685], [0.848, 7.071, 15.894], [5.644, 8.586, 22.023], [9.411, 5.98, 19.755], [2.144, 0.809, 21.837], [2.145, 3.334, 22.025], [7.395, 0.843, 23.792], [7.149, 8.372, 18.269], [9.537, 6.699, 17.935], [3.378, 5.413, 15.557], [7.394, 7.467, 22.313], [3.893, 6.094, 23.784], [4.264, 4.521, 13.006], [3.757, 8.718, 17.515], [2.145, 10.051, 23.418], [3.896, 8.902, 23.844], [9.142, 0.803, 21.834], [5.69, 0.525, 19.691], [3.693, 2.29, 16.73], [7.581, 3.974, 16.743], [0.105, 1.969, 20.157], [8.962, 4.05, 19.003], [4.118, 3.164, 18.583], [3.895, 0.844, 23.788], [2.145, 8.584, 22.026], [5.289, 7.368, 18.176], [5.645, 6.06, 21.831], [2.084, 6.281, 19.612], [3.894, 2.219, 22.317], [9.144, 3.329, 22.028], [5.645, 4.803, 23.413], [7.391, 3.653, 23.843], [3.893, 7.47, 22.315], [0.491, 3.346, 18.692], [7.393, 8.901, 23.84], [9.006, 0.281, 16.112], [8.808, 9.233, 17.505], [0.396, 3.65, 23.843], [6.046, 4.266, 18.94], [5.645, 10.052, 23.417], [9.146, 8.58, 22.025], [0.392, 6.092, 23.793], [5.671, 1.041, 16.218], [3.841, 7.218, 20.324], [9.148, 6.053, 21.832], [2.039, 0.448, 19.629], [2.139, 6.058, 21.834], [3.895, 3.653, 23.843], [0.32, 10.035, 19.508], [9.083, 0.486, 19.691], [0.394, 7.464, 22.318], [0.6, 4.844, 20.036], [5.381, 6.059, 19.715], [2.344, 7.654, 18.227], [0.395, 8.9, 23.844], [7.394, 6.094, 23.784], [6.286, 5.38, 14.491], [2.144, 4.802, 23.416], [7.393, 2.216, 22.318], [7.4, 1.94, 20.151], [7.401, 7.23, 16.572], [0.395, 2.215, 22.317], [5.644, 3.336, 22.022], [9.128, 6.083, 15.175], [10.041, 9.233, 15.3], [3.665, 4.909, 19.413], [5.647, 0.81, 21.836], [9.145, 4.801, 23.417], [0.392, 0.841, 23.788], [1.722, 1.24, 15.131], [1.542, 8.625, 14.418], [0.361, 7.306, 20.253], [2.341, 10.486, 17.476], [5.809, 1.906, 18.062], [1.59, 4.859, 17.702], [4.322, 2.056, 20.2], [7.579, 5.587, 15.823], [7.494, 3.145, 18.39], [6.036, 8.12, 13.797], [5.838, 3.804, 13.718], [6.683, 9.652, 13.483], [3.877, 10.02, 19.51], [1.7, 5.341, 15.926], [0.953, 3.862, 15.026], [7.205, 0.022, 15.216], [7.386, 6.949, 19.904], [3.376, 8.139, 15.645], [4.212, 6.824, 14.055], [5.86, 2.501, 14.897], [9.601, 7.551, 16.327], [0.301, 2.249, 17.013], [2.254, 2.344, 18.923], [8.46, 1.357, 17.859]]}, "structure_after_r2SCAN": {"cell_angstrom": [10.5, 10.5, 29.0], "elements": "O Si O O O O O O O O O O O Si Si Si O O Si Si O O O O Si Si O Si Si O Si O Si O O O O Si O Si Si O O O Si O O O O O Si O O O O O O O Si O Si O Si O O Si Si Si Si O O O O Hf O O O Hf O O O Hf O O Hf O O Hf Hf O O Hf O O O O Hf O O O O Hf Hf O Hf O Hf Hf O Hf O O O Hf O O Hf O O Hf O O O Hf Hf O Hf O O O O Hf Hf O O Hf O O O O O Hf O O Ho O O O O O Ti Ti O Ti Ti O Ti O O O O Ho O Ti O O O", "tags": "10011000111011110011001000001110011011000111110101101001111000011100110012112122211122112221111112212122222121121222112122112111221221122111222111111111111111111111111", "positions_angstrom": [[9.943, 7.436, 12.354], [8.002, 7.991, 6.041], [7.133, 3.147, 7.412], [7.946, 6.567, 9.478], [2.082, 3.665, 11.402], [8.863, 3.274, 5.505], [6.727, 7.056, 5.655], [1.797, 2.548, 8.491], [1.11, 6.358, 10.605], [9.326, 1.461, 14.556], [2.87, 8.045, 9.641], [3.029, 1.208, 6.577], [0.173, 9.825, 12.123], [2.506, 0.824, 16.094], [0.503, 3.478, 11.663], [0.174, 2.143, 15.116], [7.755, 9.486, 5.38], [6.931, 1.698, 5.156], [3.561, 4.223, 11.43], [3.8, 9.934, 12.163], [6.109, 5.636, 7.788], [7.339, 0.576, 7.516], [10.343, 3.346, 10.192], [2.779, 5.827, 8.393], [5.842, 5.8, 6.2], [6.678, 1.872, 8.283], [9.803, 2.257, 7.96], [6.895, 0.259, 5.957], [4.31, 8.756, 9.423], [1.697, 6.513, 13.279], [0.567, 6.266, 12.154], [10.271, 7.116, 8.173], [10.006, 3.238, 6.642], [2.548, 0.482, 11.888], [6.664, 3.316, 12.25], [5.298, 10.439, 5.959], [6.24, 4.977, 10.267], [6.153, 3.424, 10.722], [10.113, 4.796, 7.088], [2.876, 5.554, 6.793], [8.895, 7.682, 8.831], [6.917, 2.297, 9.823], [8.045, 9.328, 12.336], [5.099, 0.056, 12.962], [9.415, 8.83, 11.672], [0.408, 2.006, 12.355], [8.03, 8.326, 7.626], [3.6, 5.735, 10.828], [1.516, 6.285, 6.208], [4.537, 3.164, 10.694], [0.964, 0.657, 11.604], [4.183, 9.732, 8.125], [3.738, -0.034, 15.452], [0.881, 2.665, 5.993], [4.234, 6.1, 6.07], [9.298, 8.694, 10.05], [3.15, 8.662, 12.897], [4.544, 9.648, 10.731], [2.534, 6.488, 9.846], [3.01, 3.944, 6.6], [10.464, 6.344, 6.749], [6.355, 4.455, 5.385], [4.367, 0.51, 7.163], [10.384, 4.797, 12.339], [0.58, 0.841, 10.022], [6.383, 6.223, 9.254], [2.219, 2.569, 6.912], [7.271, 3.165, 5.8], [0.368, 2.212, 9.174], [5.456, 7.572, 9.386], [9.401, 7.14, 5.743], [5.075, 1.674, 8.065], [6.976, 9.653, 19.717], [8.745, 9.896, 23.254], [5.428, 9.738, 17.56], [0.569, 6.912, 15.699], [5.245, 8.432, 21.861], [9.029, 5.809, 19.594], [1.745, 0.655, 21.674], [1.746, 3.18, 21.862], [6.996, 0.689, 23.63], [6.78, 8.272, 18.139], [9.279, 6.487, 17.768], [3.087, 5.267, 15.46], [6.994, 7.314, 22.15], [3.494, 5.94, 23.622], [4.068, 4.418, 12.96], [3.39, 8.574, 17.445], [1.746, 9.897, 23.255], [3.496, 8.748, 23.682], [8.743, 0.65, 21.671], [5.294, 0.402, 19.542], [3.293, 2.164, 16.546], [7.308, 3.818, 16.622], [-0.262, 1.816, 19.976], [8.564, 3.888, 18.901], [3.717, 3.023, 18.38], [3.496, 0.69, 23.626], [1.746, 8.43, 21.863], [4.926, 7.243, 18.036], [5.246, 5.906, 21.669], [1.698, 6.147, 19.455], [3.495, 2.065, 22.155], [8.745, 3.175, 21.866], [5.246, 4.649, 23.251], [6.992, 3.5, 23.681], [3.494, 7.316, 22.152], [0.064, 3.178, 18.44], [6.994, 8.748, 23.677], [8.831, 0.215, 16.073], [8.474, 9.103, 17.415], [-0.003, 3.497, 23.681], [5.66, 4.123, 18.783], [5.246, 9.898, 23.254], [8.747, 8.427, 21.863], [-0.007, 5.938, 23.631], [5.366, 0.846, 16.057], [3.451, 7.063, 20.159], [8.749, 5.899, 21.67], [1.644, 0.353, 19.467], [1.74, 5.904, 21.672], [3.496, 3.499, 23.68], [-0.044, 9.889, 19.341], [8.712, 0.317, 19.567], [-0.005, 7.31, 22.156], [0.244, 4.668, 19.784], [4.997, 5.912, 19.545], [1.937, 7.514, 18.072], [-0.004, 8.746, 23.682], [6.995, 5.941, 23.622], [5.995, 5.304, 14.476], [1.745, 4.648, 23.254], [6.994, 2.062, 22.156], [6.983, 1.809, 20.009], [7.102, 7.076, 16.514], [-0.004, 2.062, 22.155], [5.245, 3.182, 21.86], [8.84, 5.996, 15.033], [9.848, 9.133, 15.29], [3.272, 4.804, 19.125], [5.248, 0.656, 21.673], [8.746, 4.647, 23.254], [-0.007, 0.687, 23.626], [1.409, 1.014, 14.91], [1.316, 8.516, 14.341], [-0.034, 7.137, 20.099], [1.997, 10.352, 17.303], [5.426, 1.766, 17.89], [1.147, 4.615, 17.412], [3.892, 1.926, 20.021], [7.328, 5.465, 15.758], [7.098, 2.993, 18.269], [5.855, 8.034, 13.766], [5.62, 3.712, 13.696], [6.561, 9.543, 13.466], [3.48, 9.89, 19.37], [1.384, 5.159, 15.687], [0.66, 3.632, 14.802], [6.986, -0.092, 15.185], [7.018, 6.806, 19.729], [3.095, 8.004, 15.561], [3.991, 6.726, 14.021], [5.558, 2.39, 14.84], [9.346, 7.429, 16.212], [-0.132, 1.947, 16.736], [1.836, 2.227, 18.708], [8.12, 1.236, 17.784]]}, "notes_on_the_results": {"known_limit": "Where our DFT code holds a lanthanide's 4f shell in the core, it uses pslibrary's PAW files with an added f projector. That projector was set by agreement with VASP, so a repeat in VASP isn't wholly independent. "}, "run_times": ["melt and quench of 2 cells with the learned potential PET-MAD, 64 runs (167 atoms): 1,998 to 6,622 s each on 4 vCPUs (AMD EPYC, Intel Xeon).", "r²SCAN relaxation in our DFT code, 128 runs (167 atoms): 124 to 1,223 s each on 16 vCPUs (AMD EPYC, Intel Xeon).", "HSE06 single point in our DFT code, 4 runs (167 atoms): 518 to 1,206 s each on 16 vCPUs (AMD EPYC, Intel Xeon)."]}